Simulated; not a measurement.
{"material": "K(110) on TaN-ended TaN(11−21) (ε-TaN structure)", "family": "metal films on conducting carbides and nitrides", "design": {"metal": "K(110)", "substrate": "epsilon-TaN(11-21):TaN"}, "interface": "K(110) on TaN-ended TaN(11−21) (ε-TaN structure)", "metal_structure": "bcc", "model": "A clean film on a clean face, at 0 K. It is strained to a common cell with at least six of its atoms to a layer, and never to a smaller one or a multiple of that, even where the two lattices match, so it usually meets the face at many different sites. The work of adhesion is the work to part them, or twice the metal's surface energy if that is less. The contact angle follows from it by the Young–Dupré equation.", "method": "r²SCAN+rVV10 with PAW at 450 eV, in the DFT code. The learned potential PET-MAD searched for the face's reconstruction and the film's placing, and DFT relaxed the lowest that it found, with the ceramic's lower half held and the film's outer layers rigid. There is no dipole correction. Each material's crystal and surface energy, and an insulator's band edges, were calculated once beforehand, and aren't among this design's timed runs.", "check_against_measurements": {"summary": "The work of adhesion was compared with published wetting, mostly read at second hand (Samsonov 1980, Xiao 1996, Nicholas 1998, Frage 2002, and others). Nearly all is of liquid drops, whose works were divided by 0.78, the median ratio of the liquids' measured tensions to the calculated surface energies. Only six pairs on these crystals were scored, too few for a verdict. Changes between Ag, Cu, Co and Ni on TiN were 0.89 J/m² off, against 1.68 for predicting none. The one change of substrate was 2.7 J/m² off, against a single doubtful angle for Co on ZrN, so the least change is supported only for a change of metal. On TiN and TiC, Ag, Cu, Co and Sn came out 0.5 to 1.2 J/m² too high. Pairs that reacted in the laboratory or were disputed were left out, though some are allowed here, such as Co on TiC. The angle was not scored, and the height is unchecked. Those six are all on the rock salt structure. Two that were found later, Cu on Mo₂C and Ag on Ti₂SnC, were missed by 0.1 and 0.2 J/m². The second was calculated to wet fully, so its value is just twice silver's surface energy. The other structures are unchecked, as are films of Sb, Bi and compounds.", "properties": {"work of adhesion": {"bar": "missed, with an error in a change of 1.30 J/m² where at most 0.45 was allowed, on 4 independent changes where 8 were needed", "least_change_taken_as_resolved": "1.5 J/m²"}}}, "warnings": ["This face's ending names its highest atoms, or an ionic crystal's highest cation, which needn't make up its whole outer plane."], "caution": "Some of these results are doubtful; see the notes after them.", "work_of_adhesion_J_per_m2": 0.26, "work_to_part_J_per_m2": 0.87, "work_to_part_before_sides_relax_J_per_m2": 0.98, "work_to_part_by_PET_MAD_J_per_m2": 0.68, "given_back_as_sides_relax_J_per_m2": {"film": 0.09, "ceramic": 0.02}, "contact_angle_degrees": 0, "metal_surface_energy_J_per_m2": 0.13, "ceramic_surface_energy_mean_of_both_faces_J_per_m2": 3.29, "first_layer_above_highest_ceramic_atom_angstrom": 2.36, "first_layer_to_nearest_ceramic_atom": {"K–Ta": {"least_angstrom": 3.49, "mean_angstrom": 3.57, "film_atoms": 7, "film_atoms_near_the_least": 7, "near_means_within_angstrom": 0.35}, "K–N": {"least_angstrom": 2.75, "mean_angstrom": 2.99, "film_atoms": 7, "film_atoms_near_the_least": 4, "near_means_within_angstrom": 0.35}}, "in_the_top_angstrom_of_a_cell_of_the_bare_face": "3 N and 3 Ta", "area_angstrom2": 140.0, "film_principal_strains": [0.0445, -0.0365], "angle_as_laid_between_film_shortest_in_plane_bond_and_face_shortest_repeat_degrees": 20.5, "k_mesh": [2, 2, 1], "crystals": ["TaN is indexed in P-62m, with a = 5.189 Å, c = 2.904 Å, as DFT relaxed it. It started from the Crystallography Open Database's entry 2106407, which PET-MAD relaxed first."], "structure_relaxed_by_PET_MAD": {"cell_angstrom": [[-11.893, 0.0, 0.0], [-4.255, -11.772, 0.0], [0.0, 0.0, 33.749]], "elements": ["Ta", "Ta", "Ta", "Ta", "N", "N", "N", "N", "N", "N", "N", "N", "N", "N", "N", "N", "Ta", "Ta", "Ta", "Ta", "Ta", "Ta", "Ta", "Ta", "Ta", "Ta", "Ta", "Ta", "N", "N", "N", "N", "N", "N", "N", "N", "N", "N", "N", "N", "Ta", "Ta", "Ta", "Ta", "Ta", "Ta", "Ta", "Ta", "Ta", "Ta", "Ta", "Ta", "N", "N", "N", "N", "N", "N", "N", "N", "N", "N", "N", "N", "Ta", "Ta", "Ta", "Ta", "Ta", "Ta", "Ta", "Ta", "Ta", "Ta", "Ta", "Ta", "N", "N", "N", "N", "N", "N", "N", "N", "N", "N", "N", "N", "Ta", "Ta", "Ta", "Ta", "Ta", "Ta", "Ta", "Ta", "Ta", "Ta", "Ta", "Ta", "N", "N", "N", "N", "N", "N", "N", "N", "N", "N", "N", "N", "Ta", "Ta", "Ta", "Ta", "Ta", "Ta", "Ta", "Ta", "K", "K", "K", "K", "K", "K", "K", "K", "K", "K", "K", "K", "K", "K", "K", "K", "K", "K", "K", "K", "K", "K", "K", "K", "K", "K", "K", "K"], "positions_angstrom": [[-6.869, -1.424, 6.257], [-0.923, -1.424, 6.257], [-6.024, -7.31, 6.257], [-11.97, -7.31, 6.257], [-9.786, -4.206, 6.33], [-3.84, -4.206, 6.33], [-8.941, -10.092, 6.33], [-14.887, -10.092, 6.33], [-12.776, -3.151, 5.5], [-6.83, -3.151, 5.5], [-11.931, -9.037, 5.5], [-5.984, -9.037, 5.5], [-7.379, -5.824, 6.574], [-13.326, -5.824, 6.574], [-6.534, -11.71, 6.574], [-12.48, -11.71, 6.574], [-5.839, -4.229, 6.729], [-11.786, -4.229, 6.729], [-4.994, -10.115, 6.729], [-10.94, -10.115, 6.729], [-10.255, -0.184, 6.825], [-4.308, -0.184, 6.825], [-9.409, -6.07, 6.825], [-3.463, -6.07, 6.825], [-8.808, -3.234, 7.735], [-2.861, -3.234, 7.735], [-7.962, -9.12, 7.735], [-13.908, -9.12, 7.735], [-5.989, -0.076, 8.11], [-0.042, -0.076, 8.11], [-5.143, -5.962, 8.11], [-11.09, -5.962, 8.11], [-7.03, -3.918, 8.535], [-12.976, -3.918, 8.535], [-6.184, -9.804, 8.535], [-12.131, -9.804, 8.535], [-9.663, -1.565, 8.486], [-3.717, -1.565, 8.486], [-8.818, -7.451, 8.486], [-2.871, -7.451, 8.486], [-5.779, -2.103, 8.735], [-11.726, -2.103, 8.735], [-4.934, -7.989, 8.735], [-10.88, -7.989, 8.735], [-8.044, -0.14, 8.731], [-2.097, -0.14, 8.731], [-7.198, -6.026, 8.731], [-13.145, -6.026, 8.731], [-10.202, -4.91, 9.685], [-4.255, -4.91, 9.685], [-9.356, -10.796, 9.685], [-15.303, -10.796, 9.685], [-7.401, -1.67, 10.134], [-1.45, -1.668, 10.136], [-6.553, -7.555, 10.135], [-12.5, -7.556, 10.135], [-8.445, -5.53, 10.461], [-2.498, -5.529, 10.456], [-7.596, -11.414, 10.46], [-13.546, -11.415, 10.461], [-11.058, -3.271, 10.471], [-5.112, -3.271, 10.467], [-10.211, -9.158, 10.464], [-4.264, -9.159, 10.469], [-9.473, -1.803, 10.662], [-3.523, -1.804, 10.659], [-8.625, -7.69, 10.659], [-14.571, -7.691, 10.658], [-7.23, -3.751, 10.666], [-13.173, -3.749, 10.666], [-6.378, -9.637, 10.668], [-12.328, -9.637, 10.666], [-6.537, -0.69, 11.684], [-0.592, -0.686, 11.691], [-5.7, -6.568, 11.688], [-11.642, -6.572, 11.688], [-8.781, -3.269, 12.134], [-2.83, -3.264, 12.133], [-7.926, -9.154, 12.132], [-13.871, -9.148, 12.14], [-10.663, -1.303, 12.362], [-4.712, -1.305, 12.35], [-9.818, -7.197, 12.35], [-3.876, -7.19, 12.343], [-6.572, -4.855, 12.36], [-12.516, -4.858, 12.356], [-5.713, -10.745, 12.366], [-11.664, -10.752, 12.351], [-10.888, -3.459, 12.646], [-4.942, -3.457, 12.638], [-10.034, -9.355, 12.631], [-4.089, -9.343, 12.642], [-8.67, -5.385, 12.643], [-2.727, -5.38, 12.629], [-7.812, -11.272, 12.638], [-13.764, -11.27, 12.642], [-7.865, -2.225, 13.658], [-1.916, -2.215, 13.662], [-7.024, -8.101, 13.659], [-12.962, -8.096, 13.669], [-10.303, -5.029, 13.972], [-4.358, -5.017, 13.962], [-9.442, -10.912, 13.963], [-15.385, -10.899, 13.985], [-6.152, -2.995, 14.512], [-12.102, -2.999, 14.508], [-5.308, -8.874, 14.507], [-11.247, -8.9, 14.476], [-8.868, -0.638, 14.504], [-2.921, -0.629, 14.502], [-8.043, -6.523, 14.51], [-13.997, -6.511, 14.478], [-10.962, -1.197, 14.39], [-5.02, -1.204, 14.372], [-10.139, -7.108, 14.362], [-4.195, -7.075, 14.361], [-6.426, -5.147, 14.383], [-12.373, -5.168, 14.362], [-5.556, -11.032, 14.389], [-11.504, -11.052, 14.365], [-20.67, -10.156, 16.456], [-17.371, -13.137, 17.385], [-11.514, -13.455, 17.187], [-19.732, -16.002, 16.399], [-13.937, -16.148, 16.511], [-22.513, -19.211, 17.266], [-14.584, -9.933, 16.416], [-10.234, -8.148, 20.462], [-17.714, -10.026, 20.802], [-13.344, -11.558, 20.796], [-20.542, -13.326, 20.646], [-15.972, -15.2, 20.949], [-23.461, -16.61, 20.837], [-18.995, -18.461, 20.498], [-21.484, -10.874, 24.5], [-16.995, -12.556, 24.5], [-12.506, -14.238, 24.5], [-19.91, -15.919, 24.5], [-15.42, -17.601, 24.5], [-22.824, -19.283, 24.5], [-14.08, -9.192, 24.5], [-10.378, -8.352, 28.249], [-17.782, -10.033, 28.249], [-13.293, -11.715, 28.249], [-20.697, -13.397, 28.249], [-16.208, -15.078, 28.249], [-23.612, -16.76, 28.249], [-19.122, -18.442, 28.249]]}, "structure_relaxed_by_DFT": {"cell_angstrom": [[-11.893, 0.0, 0.0], [-4.255, -11.772, 0.0], [0.0, 0.0, 33.749]], "elements": ["Ta", "Ta", "Ta", "Ta", "N", "N", "N", "N", "N", "N", "N", "N", "N", "N", "N", "N", "Ta", "Ta", "Ta", "Ta", "Ta", "Ta", "Ta", "Ta", "Ta", "Ta", "Ta", "Ta", "N", "N", "N", "N", "N", "N", "N", "N", "N", "N", "N", "N", "Ta", "Ta", "Ta", "Ta", "Ta", "Ta", "Ta", "Ta", "Ta", "Ta", "Ta", "Ta", "N", "N", "N", "N", "N", "N", "N", "N", "N", "N", "N", "N", "Ta", "Ta", "Ta", "Ta", "Ta", "Ta", "Ta", "Ta", "Ta", "Ta", "Ta", "Ta", "N", "N", "N", "N", "N", "N", "N", "N", "N", "N", "N", "N", "Ta", "Ta", "Ta", "Ta", "Ta", "Ta", "Ta", "Ta", "Ta", "Ta", "Ta", "Ta", "N", "N", "N", "N", "N", "N", "N", "N", "N", "N", "N", "N", "Ta", "Ta", "Ta", "Ta", "Ta", "Ta", "Ta", "Ta", "K", "K", "K", "K", "K", "K", "K", "K", "K", "K", "K", "K", "K", "K", "K", "K", "K", "K", "K", "K", "K", "K", "K", "K", "K", "K", "K", "K"], "positions_angstrom": [[-6.869, -1.424, 6.257], [-0.923, -1.424, 6.257], [-6.024, -7.31, 6.257], [-11.97, -7.31, 6.257], [-9.786, -4.206, 6.33], [-3.84, -4.206, 6.33], [-8.941, -10.092, 6.33], [-14.887, -10.092, 6.33], [-12.776, -3.151, 5.5], [-6.83, -3.151, 5.5], [-11.931, -9.037, 5.5], [-5.984, -9.037, 5.5], [-7.379, -5.824, 6.574], [-13.326, -5.824, 6.574], [-6.534, -11.71, 6.574], [-12.48, -11.71, 6.574], [-5.839, -4.229, 6.729], [-11.786, -4.229, 6.729], [-4.994, -10.115, 6.729], [-10.94, -10.115, 6.729], [-10.255, -0.184, 6.825], [-4.308, -0.184, 6.825], [-9.409, -6.07, 6.825], [-3.463, -6.07, 6.825], [-8.808, -3.234, 7.735], [-2.861, -3.234, 7.735], [-7.962, -9.12, 7.735], [-13.908, -9.12, 7.735], [-5.989, -0.076, 8.11], [-0.042, -0.076, 8.11], [-5.143, -5.962, 8.11], [-11.09, -5.962, 8.11], [-7.03, -3.918, 8.535], [-12.976, -3.918, 8.535], [-6.184, -9.804, 8.535], [-12.131, -9.804, 8.535], [-9.663, -1.565, 8.486], [-3.717, -1.565, 8.486], [-8.818, -7.451, 8.486], [-2.871, -7.451, 8.486], [-5.779, -2.103, 8.735], [-11.726, -2.103, 8.735], [-4.934, -7.989, 8.735], [-10.88, -7.989, 8.735], [-8.044, -0.14, 8.731], [-2.097, -0.14, 8.731], [-7.198, -6.026, 8.731], [-13.145, -6.026, 8.731], [-10.202, -4.91, 9.685], [-4.255, -4.91, 9.685], [-9.356, -10.796, 9.685], [-15.303, -10.796, 9.685], [-7.407, -1.68, 10.106], [-1.458, -1.678, 10.108], [-6.561, -7.565, 10.105], [-12.506, -7.566, 10.107], [-8.435, -5.542, 10.456], [-2.486, -5.54, 10.452], [-7.586, -11.427, 10.454], [-13.536, -11.427, 10.455], [-11.067, -3.264, 10.473], [-5.122, -3.264, 10.469], [-10.222, -9.15, 10.467], [-4.274, -9.15, 10.469], [-9.477, -1.806, 10.662], [-3.527, -1.806, 10.658], [-8.629, -7.692, 10.658], [-14.575, -7.693, 10.656], [-7.234, -3.759, 10.665], [-13.177, -3.757, 10.665], [-6.383, -9.644, 10.665], [-12.334, -9.645, 10.662], [-6.514, -0.67, 11.632], [-0.569, -0.666, 11.64], [-5.677, -6.549, 11.633], [-11.619, -6.554, 11.637], [-8.8, -3.3, 12.104], [-2.849, -3.293, 12.101], [-7.948, -9.185, 12.098], [-13.894, -9.18, 12.101], [-10.675, -1.31, 12.368], [-4.724, -1.311, 12.357], [-9.831, -7.202, 12.361], [-3.886, -7.194, 12.348], [-6.571, -4.87, 12.361], [-12.514, -4.872, 12.36], [-5.714, -10.755, 12.363], [-11.664, -10.764, 12.35], [-10.895, -3.453, 12.619], [-4.95, -3.45, 12.61], [-10.043, -9.348, 12.603], [-4.095, -9.337, 12.613], [-8.657, -5.395, 12.615], [-2.716, -5.385, 12.603], [-7.8, -11.278, 12.611], [-13.754, -11.275, 12.615], [-7.878, -2.24, 13.606], [-1.926, -2.235, 13.612], [-7.032, -8.123, 13.605], [-12.972, -8.117, 13.607], [-10.294, -5.02, 13.941], [-4.344, -5.003, 13.935], [-9.43, -10.898, 13.933], [-15.375, -10.886, 13.953], [-6.108, -2.934, 14.393], [-12.056, -2.944, 14.404], [-5.259, -8.815, 14.391], [-11.206, -8.843, 14.373], [-8.823, -0.586, 14.39], [-2.871, -0.578, 14.39], [-7.989, -6.479, 14.391], [-13.946, -6.467, 14.371], [-10.93, -1.139, 14.423], [-4.97, -1.15, 14.412], [-10.102, -7.05, 14.402], [-4.148, -7.021, 14.392], [-6.381, -5.096, 14.415], [-12.333, -5.12, 14.396], [-5.516, -10.974, 14.419], [-11.46, -11.001, 14.392], [-20.717, -10.082, 16.485], [-17.604, -13.158, 17.255], [-11.503, -13.53, 17.157], [-19.728, -16.016, 16.472], [-13.96, -16.024, 16.528], [-22.614, -19.283, 17.177], [-14.473, -9.854, 16.427], [-10.41, -8.198, 20.239], [-17.676, -10.007, 20.761], [-13.32, -11.629, 20.705], [-20.609, -13.283, 20.704], [-16.005, -15.139, 20.79], [-23.43, -16.704, 20.743], [-19.009, -18.361, 20.352], [-21.477, -10.87, 24.398], [-16.988, -12.552, 24.398], [-12.499, -14.233, 24.398], [-19.903, -15.915, 24.398], [-15.414, -17.597, 24.398], [-22.818, -19.278, 24.398], [-14.073, -9.188, 24.398], [-10.371, -8.347, 28.147], [-17.775, -10.029, 28.147], [-13.286, -11.711, 28.147], [-20.69, -13.392, 28.147], [-16.201, -15.074, 28.147], [-23.605, -16.756, 28.147], [-19.116, -18.438, 28.147]]}, "work_of_adhesion_is_capped": "The calculated work to part is larger than the metal's own work of cohesion, so the work of adhesion is the latter. The work to part is the interface's, and a margin of under about 0.1 J/m² doesn't settle which would break first.", "notes_on_the_results": {"warnings": ["The first layer's atoms have moved sideways against one another by 1.0 Å in rms, so that layer has turned or rearranged under the rest of the film, and the results are for that structure. In PET-MAD this placing takes 0.68 J/m² to part, against a median of 0.68 for all 16."]}, "run_times": ["search of a film's placings with PET-MAD (148 atoms): 182 s on 16 vCPUs (AMD EPYC).", "r²SCAN+rVV10 relaxation of a slab, 5 runs (28 to 148 atoms): 20 to 399 s each on 16 vCPUs (AMD EPYC)."]}